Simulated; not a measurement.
{"reaction": "SiCp(OMe)3 → Si(OMe)3 + Cp", "what": "Loss of Cp from (cyclopentadienyl)trimethoxysilane as a radical, in the gas", "ligands": {"Cp": "cyclopentadienyl", "OMe": "methoxo"}, "about": "Each species is calculated as one uncharged molecule in vacuum, in its lowest form found, whatever its form in a real solid, liquid or vapour. Molecules are chosen to fill series, and some have never been made.", "series": ["Loss of X from Si(OMe)3X as a radical, in the gas", "Loss of Cp from SiCpZ3 as a radical, in the gas"], "method": {"program": "The DFT code, in Gaussian basis sets, with all electrons and scalar relativity (X2C).", "structures": "Shapes, conformers and spins were searched with the learned potential OrbMol-v2. The lowest few of each spin were then relaxed in PBE0-D3(BJ), which also gave the harmonic vibrations. That used x2c-TZVPPall on C and H, and the energies' basis on other atoms.", "energies": "Single points on those structures, each with a search for lower electronic states, in x2c-TZVPPall (quadruple zeta from K on) with added diffuse functions, and with no counterpoise correction. Open shells are unrestricted, and so is a singlet where that lowers it. Each species has the spin that is lowest in ωB97M-V, which is the main method. ωB97M(2) is a double hybrid.", "CCSD(T)": "On restricted Hartree–Fock orbitals, in x2c-TZVPPall, plus MP2's change on going to x2c-QZVPPall with added diffuse functions. Hf to Hg instead have cc-pwCVTZ-PP and cc-pwCVQZ-PP, with core potentials. The valence is correlated, with any shells just under it, and the rest is frozen. It isn't extrapolated to a complete basis.", "thermal_terms": "An ideal gas at 1 bar, of rigid rotors with PBE0-D3(BJ)'s unscaled harmonic vibrations. The entropy of modes under about 100 cm⁻¹ is damped by Grimme's formula. Only one conformer counts, so entropies and free energies of floppy molecules are rough. All the methods share these terms, and the spin–orbit shift.", "charges_and_bond_orders": "Intrinsic charges and spin populations come from the DFT code's own form of intrinsic atomic orbitals, and bond orders are Wiberg–Mayer indices in similar orbitals.", "spin_orbit_coupling": "Only degenerate radicals' first-order lowering is counted, from their PBE0 orbitals, or for a free atom from the DFT code's built-in PBE atom."}, "check_against_measurements": "This reaction counts as unchecked, as the check had too few cases like it. On 36 measured main-group bond enthalpies (nearly all to H, halogens or alkyls, and none of them to Ga or In), ωB97M-V is off by a mean of 10 kJ/mol (3.1%), and passes the marks that were set beforehand.", "check_of_the_search": "Of 139 random reactions that were searched again, with 2.5 times the effort and other random starts, 0 of 263 species and 2 of 32 saddles came out over 4 kJ/mol lower. The largest fall in a barrier was 41 kJ/mol (13%). The reaction enthalpies moved by a mean of 0.1 kJ/mol (0.04%). That leaves out 1 whose repeat hadn't ended.", "products_less_reactants": {"enthalpy_at_298_K_kJ_per_mol": {"ωB97M-V": 341.6, "PBE0-D3(BJ)": 320.9, "r²SCAN-D4": 305.7, "ωB97M(2)": 340.7, "CCSD(T)": 338.1}, "agreement": "The 5 values agree on its sign. They span 36 kJ/mol, or 11% of ωB97M-V's.", "its_parts_kJ_per_mol": {"ωB97M-V electronic energy": 355.5, "spin–orbit shift": 0.0, "PBE0-D3(BJ) zero-point energy": -17.6, "heating to 298 K": 3.8}, "PBE0-D3(BJ)_entropy_at_298_K_J_per_mol_K": 199, "ωB97M-V_Gibbs_energy_at_1_bar_kJ_per_mol": {"298 K": 282, "500 K": 242, "700 K": 202}, "D3(BJ)_dispersion's_part_of_PBE0's_value_kJ_per_mol": 22.4}, "the_broken_bond_in_PBE0-D3(BJ)": {"ligand": "Cp", "binds": "by 1 of its 5 possible donor atoms", "distances_Å": {"Si–C": [1.884, 2.733, 2.738, 3.569, 3.571]}, "sum_of_those_bonds'_orders": 0.82, "relaxed_force_constant_N_per_m": 254, "ligand's_intrinsic_charge_e": -0.35, "ligand's_Bader_charge_e": -0.7, "electronic_energy_to_part_the_unrelaxed_fragments_kJ_per_mol": 396, "their_relaxation_afterwards_kJ_per_mol": {"the rest": -5, "the ligand": -57}}, "ceilings_on_the_rate": {"method": "A rough ceiling, as no path was searched: the equilibrium constant, times the rate at which the two products would rejoin if every collision of hard spheres 5 Å across did so, and at most kT/h. A barrier to rejoining, a change of spin or the need to line up makes the real rate lower, perhaps by powers of ten. It's the forward rate alone, in the high-pressure limit, so a small molecule at a reactor's pressure can be far slower, and a surface far faster. The rates aren't checked against measurements, and an error of 10 kJ/mol changes one 8-fold at 300 °C. The methods share their entropies, whose error can be tenfold too, and isn't in the spread.", "200 °C": {"log10_of_the_rate_per_s": {"PBE0-D3(BJ)": -15.2, "r²SCAN-D4": -13.5, "ωB97M(2)": -17.4, "CCSD(T)": -17.1}, "spread_across_methods_in_powers_of_ten": 4.0, "in_ωB97M-V": {"set_by": "the products' parting", "ΔH_kJ_per_mol": 341, "log10_of_the_prefactor_of_exp(−ΔH/RT)_per_s": 20.2}}, "300 °C": {"log10_of_the_rate_per_s": {"PBE0-D3(BJ)": -9.1, "r²SCAN-D4": -7.7, "ωB97M(2)": -10.9, "CCSD(T)": -10.6}, "spread_across_methods_in_powers_of_ten": 3.3, "in_ωB97M-V": {"set_by": "the products' parting", "ΔH_kJ_per_mol": 341, "log10_of_the_prefactor_of_exp(−ΔH/RT)_per_s": 20.1}}, "400 °C": {"log10_of_the_rate_per_s": {"PBE0-D3(BJ)": -4.8, "r²SCAN-D4": -3.6, "ωB97M(2)": -6.3, "CCSD(T)": -6.1}, "spread_across_methods_in_powers_of_ten": 2.8, "in_ωB97M-V": {"set_by": "the products' parting", "ΔH_kJ_per_mol": 340, "log10_of_the_prefactor_of_exp(−ΔH/RT)_per_s": 20.0}}}, "species": [{"species": "SiCp(OMe)3", "name": "(cyclopentadienyl)trimethoxysilane", "formula": "C8H14O3Si", "spin": "singlet", "starts_relaxed": {"by the learned potential": 44, "by DFT, until clearly higher": 3}, "in_PBE0-D3(BJ)": {"bonds_to_the_centre": [{"ligand": "Cp", "count": 1, "binds": "by 1 of its 5 possible donor atoms", "distances_Å": {"Si–C": [1.884, 2.733, 2.738, 3.569, 3.571]}, "sum_of_those_bonds'_orders": 0.82, "relaxed_force_constant_N_per_m": 254, "ligand's_intrinsic_charge_e": -0.35}, {"ligand": "OMe", "count": 3, "distances_Å": {"Si–O": 1.628}, "bond_order": 0.78, "relaxed_force_constant_N_per_m": 480, "ligand's_intrinsic_charge_e": -0.45}], "angles_degrees": {"Cp–Si–O": [104, 111, 114], "O–Si–O": [106, 108, 113]}, "centre's_charge_e": {"intrinsic": 1.71, "Bader": 3.17}, "dipole_moment_D": 1.33, "highest_filled_level_eV": -6.34, "orbital_gap_eV": 5.96, "zero_point_energy_kJ_per_mol": 558.6, "entropy_at_298_K_J_per_mol_K": 514, "strongest_harmonic_infrared_bands_[cm⁻¹,km/mol]": [[747, 210], [998, 181], [1143, 301], [1159, 333], [1216, 218]], "atoms_Å": "Si 0.000 0.000 0.000; C -0.244 1.273 3.325; C -0.202 0.062 2.725; C 0.847 0.085 1.681; C 1.466 1.421 1.824; C 0.789 2.115 2.766; H -0.938 1.574 4.098; H -0.840 -0.787 2.920; H 1.536 -0.766 1.677; H 2.301 1.774 1.237; H 0.981 3.138 3.061; C 1.520 1.207 -1.895; O 1.082 0.053 -1.215; H 1.935 0.900 -2.856; H 0.698 1.905 -2.067; H 2.303 1.720 -1.329; C -1.349 -1.998 -1.163; O -0.724 -1.460 -0.018; H -0.640 -2.097 -1.989; H -1.733 -2.986 -0.908; H -2.185 -1.373 -1.493; C -2.268 1.453 0.372; O -1.044 1.217 -0.285; H -2.987 1.826 -0.360; H -2.669 0.544 0.827; H -2.137 2.201 1.156"}}, {"species": "Si(OMe)3", "name": "trimethoxosilicon", "formula": "C3H9O3Si", "spin": "doublet", "⟨S²⟩_in_ωB97M-V": 0.751, "starts_relaxed": {"by the learned potential": 32, "by DFT, until clearly higher": 2}, "in_PBE0-D3(BJ)": {"bonds_to_the_centre": [{"ligand": "OMe", "count": 3, "distances_Å": {"Si–O": 1.635}, "bond_order": 0.82, "relaxed_force_constant_N_per_m": 456, "ligand's_intrinsic_charge_e": -0.45}], "angles_degrees": {"O–Si–O": [108]}, "centre's_charge_e": {"intrinsic": 1.34, "Bader": 2.45}, "centre's_intrinsic_spin_population": 0.73, "dipole_moment_D": 0.55, "highest_filled_level_eV": -5.62, "orbital_gap_eV": 3.81, "zero_point_energy_kJ_per_mol": 335.6, "entropy_at_298_K_J_per_mol_K": 427, "strongest_harmonic_infrared_bands_[cm⁻¹,km/mol]": [[823, 181], [1141, 726], [1209, 246], [3029, 204], [3098, 80]], "atoms_Å": "Si 0.000 0.000 0.000; C 1.445 -1.307 1.879; O 1.193 -0.985 0.527; H 1.682 -0.411 2.458; H 2.299 -1.983 1.908; H 0.588 -1.808 2.337; C 0.248 -0.805 -2.572; O 0.193 0.224 -1.608; H 0.373 -0.341 -3.551; H 1.093 -1.473 -2.386; H -0.674 -1.394 -2.581; C -0.594 2.602 0.453; O 0.165 1.447 0.743; H -0.453 2.915 -0.584; H -1.661 2.433 0.629; H -0.255 3.400 1.113"}}, {"species": "Cp", "name": "cyclopentadienyl radical", "formula": "C5H5", "smiles": "[CH]1C=CC=C1", "spin": "doublet", "⟨S²⟩_in_ωB97M-V": 0.767}], "run_times": ["search over shapes, conformers and spins, with the learned potential OrbMol-v2, 3 runs (10 to 26 atoms): 20 to 182 s each on 4 vCPUs (AMD EPYC).", "PBE0-D3(BJ) relaxations and vibrations, in the DFT code (26 atoms): 152 s on 16 vCPUs (AMD EPYC).", "single points in four functionals, with PBE0's charges and bond orders, in the DFT code (26 atoms): 125 s on 16 vCPUs (AMD EPYC).", "PBE0-D3(BJ) relaxations and vibrations, in the DFT code (16 atoms): 60 s on 8 vCPUs (AMD EPYC).", "single points in four functionals, with PBE0's charges and bond orders, in the DFT code (16 atoms): 38 s on 8 vCPUs (AMD EPYC).", "PBE0-D3(BJ) relaxations and vibrations, in the DFT code (10 atoms): 28 s on 4 vCPUs (AMD EPYC).", "single points in four functionals, with PBE0's charges and bond orders, in the DFT code (10 atoms): 54 s on 4 vCPUs (AMD EPYC).", "CCSD(T) in a triple-zeta basis, and MP2 in a quadruple-zeta one, in the DFT code (26 atoms): 36 s on one H200.", "CCSD(T) in a triple-zeta basis, and MP2 in a quadruple-zeta one, in the DFT code (16 atoms): 532 s on 16 vCPUs (AMD EPYC).", "CCSD(T) in a triple-zeta basis, and MP2 in a quadruple-zeta one, in the DFT code (10 atoms): 66 s on 8 vCPUs (AMD EPYC).", "PBE0-D3(BJ) single points of the two unrelaxed fragments, in the DFT code (16 atoms): 10 s on 8 vCPUs (AMD EPYC)."]}